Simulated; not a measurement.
{"step": "H in a bond of the channel → H on the interface's O, in a cell of charge +1", "site": "one of the stack's own O atoms", "place": "1.3 Å into the amorphous SiO₂ from interface 1, the upper (001) face of Si under SiO₂", "stack": "HfO₂/SiO₂ on Si(001)", "series": ["a proton that crosses the interface in a stack of HfO₂/SiO₂ on Si(001)"], "model": "The clean cell has 289 atoms and is 10.9 × 10.9 Å in the plane. It repeats 16 Å of Si, 6 Å of amorphous SiO₂, 10 Å of amorphous HfO₂ and 6 Å of amorphous SiO₂, with no vacuum. The cell is a periodic stack of 16 Å of Si(001), at its own r²SCAN lattice in the plane, and 10 Å of amorphous HfO₂, of about 9.5 g/cm³, with 6 Å of amorphous SiO₂ between them on each side. The channel's two faces have 24 Si–O and 4 Si–H bonds, and 2 Si–Si between their own atoms. The film has just enough oxygen to close every shell. The learned potentials NEP89 and PET-MAD melted the film and cooled it over about 160 ps, with restraints that kept the faces' chosen bonds, the layers and a small dipole, and kept it from crystallising. It was chosen from several such quenches for a clean gap and a weak field in the channel, in r²SCAN. r²SCAN made and undid 24 defects in it, to let it settle, and relaxed its atoms and its period. A real interface has many local structures, and this is only one model.", "method": "Plane-wave PAW DFT in our DFT code, with waves that fade out about a cutoff of 510 eV and end at 561, the one k-point (¼, ¼, ¼) and 0.01 eV of Gaussian smearing. A model of springs sketched routes for this step, with its possible partners and the sides from which they meet. A learned potential followed those, and proposed 2 routes. The meta-GGA r²SCAN took a single point at each one's top, and relaxed the ends of each, with all atoms free in a fixed lattice. It ran a climbing-image nudged elastic band of five inner images on 1 of them. The screened hybrid HSE06 then relaxed that route's ends and band again. The values in the double range-separated hybrid HISS are single points on HSE06's structures. A charge's periodic images are removed by this study's own solution of Komsa and Pasquarello's model for layered dielectrics. A band edge is the bulk's in the same functional, lined up by the potential in its layer. Every functional's start, top and end were solved with a search for lower electronic states. This is one step at one site of one model, and another mechanism can be lower. The energies have no vibrations, tunnelling or temperature.", "known_errors": "Against 10 measured activation energies of H₂'s reaction with dangling bonds and of the H's loss, with zero-point terms, HSE06 was 0.35 eV off on average (16% of their size). That missed our marks, but beat predicting no change between like cases. The others' mean misses were: HISS 0.36 eV (17%), r²SCAN 0.39 eV (18%). At the Si and Ge of a channel, its barriers counted from H₂ in the gas were on average 0.33 eV too low (21%), and its energies to free an H atom 0.48 eV too high (18%). Some of the measured barriers count from H₂ dissolved in the oxide, which could move that first error by 0.1 eV (6%) either way. Those are all in Si, SiGe, SiC or SiO₂, and no other material's, passivant's or step's energy was checked. In 162 cases drawn at random, a wider search from another seed found a top over 0.1 eV lower in r²SCAN for 11, by up to 1.05 eV (65% of its barrier). In 124 cases, VASP's r²SCAN barrier on the same structures differed by 0.01 eV on average (0.9%).", "notes": ["In r²SCAN another route's start, with the reactants placed otherwise, lies 0.28 eV under this one's, so the barrier from there is that much higher."], "conventions": "The reaction energy is the end's less the start's. Each is this route's own local minimum, with the reactants or the products side by side, and their lowest form can lie well under it. Atoms keep their numbers in the clean stack, but for added ones and the site's own H, which follow those, and z runs across the layers. Each near atom is given in one periodic image, so a bond may cross the cell's edge. An IAO charge is an atom's charge in our DFT code's intrinsic atomic orbitals. This thin cell's gap is wider than the bulk's, so it can hold a carrier on atoms that it would leave in a thick layer.", "bonds_in_HSE06": {"broken": ["Si88–H290", "Si96–H290"], "formed": ["Si88–Si96", "O107–H290"]}, "barrier_eV": {"HSE06": 1.69, "HISS": 1.9, "r²SCAN": 1.66}, "reverse_barrier_eV": {"HSE06": 1.47, "HISS": 1.6, "r²SCAN": 1.34}, "reaction_energy_eV": {"HSE06": 0.21, "HISS": 0.3, "r²SCAN": 0.32}, "agreement_of_the_functionals": {"spread_of_the_barrier": "0.24 eV, or 14% of HSE06's barrier", "all_give_the_reaction_energy_one_sign": true}, "paths": {"HSE06": {"distance_along_it_angstrom": [0.0, 0.86, 1.68, 2.33, 3.0, 3.75, 4.29], "uncorrected_energy_eV": [0.0, 0.31, 1.67, 0.9, 0.66, 0.25, 0.17], "lengths_angstrom": {"Si88–Si96": [3.09, 2.89, 2.47, 2.36, 2.35, 2.34, 2.35], "Si88–H290": [1.6, 1.57, 1.89, 2.51, 2.91, 3.45, 3.67], "Si96–H290": [1.63, 1.66, 1.76, 2.12, 2.23, 2.34, 2.38], "O107–H290": [2.46, 2.12, 1.32, 0.98, 0.97, 0.99, 0.99]}}, "r²SCAN": {"distance_along_it_angstrom": [0.0, 0.82, 1.73, 2.35, 3.02, 3.78, 4.35], "uncorrected_energy_eV": [0.0, 0.25, 1.64, 1.02, 0.78, 0.36, 0.28], "lengths_angstrom": {"Si88–Si96": [3.09, 2.93, 2.45, 2.36, 2.35, 2.34, 2.34], "Si88–H290": [1.6, 1.58, 1.9, 2.5, 2.9, 3.44, 3.66], "Si96–H290": [1.63, 1.65, 1.78, 2.12, 2.23, 2.34, 2.37], "O107–H290": [2.47, 2.17, 1.32, 0.99, 0.98, 1.0, 1.0]}}}, "hydrogen's_vibrations_in_r²SCAN": {"moving_atoms_with_all_others_held": ["H290"], "harmonic_modes_per_cm": {"start": [614, 864, 1883], "top": ["1228i", 700, 1343], "end": [686, 1353, 3034]}, "zero_point_energy_to_add_eV": {"barrier": {"H": -0.082, "D": -0.058}, "reverse_barrier": {"H": -0.188, "D": -0.133}, "reaction_energy": {"H": 0.106, "D": 0.075}}}, "rates": {"about": "Estimates as (kT/h) exp(−barrier/kT), with any zero-point term above, and with no entropy or tunnelling. They are for atoms that already lie as at that end, so the supply of a reactant isn't in them. A barrier under 0.15 eV has none, nor has a path with no top between its ends, or an end that is held or that lies over a dip. The isotope ratio is from the harmonic partition functions of the modes above. An error of 0.1 eV is a factor of 18 at 125 °C, and of 6 at 400 °C.", "forward at 125 °C": {"log10_per_second": {"HSE06": -7.4, "HISS": -10.1, "r²SCAN": -7.1}, "spread_in_decades": 3.0, "rate_over_that_with_D_for_every_moving_H": 2.2}, "forward at 400 °C": {"log10_per_second": {"HSE06": 1.1, "HISS": -0.5, "r²SCAN": 1.3}, "spread_in_decades": 1.8, "rate_over_that_with_D_for_every_moving_H": 1.7}, "reverse at 125 °C": {"log10_per_second": {"HSE06": -3.3, "HISS": -5.0, "r²SCAN": -1.7}, "spread_in_decades": 3.3, "rate_over_that_with_D_for_every_moving_H": 5.0}, "reverse at 400 °C": {"log10_per_second": {"HSE06": 3.5, "HISS": 2.6, "r²SCAN": 4.5}, "spread_in_decades": 1.9, "rate_over_that_with_D_for_every_moving_H": 2.6}}, "electrons_in_HSE06": {"gap of Si, eV": 1.13, "start": {"iao_charges": {"H290": -0.17, "Si88": 0.15, "Si96": 1.29, "O107": -0.88}, "localised orbitals over the valence edge of Si": [{"eV": 1.1, "spin": "both", "filling": 0.0, "largest_shares": {"Si88": 0.11, "H290": 0.06, "Si96": 0.05, "Si87": 0.04}}]}, "top": {"iao_charges": {"H290": 0.26, "Si88": -0.18, "Si96": 1.09, "O107": -0.82}, "localised orbitals over the valence edge of Si": [{"eV": 1.1, "spin": "both", "filling": 0.0, "largest_shares": {"Si96": 0.07, "H290": 0.06, "Si87": 0.05, "Si88": 0.04}}]}, "end": {"iao_charges": {"H290": 0.41, "Si88": -0.15, "Si96": 0.96, "O107": -0.74}}}, "ends_in_HSE06": {"start": [{"atom": "H290", "bonds_angstrom": {"Si88": 1.601, "Si96": 1.629}, "bond_angles_degrees": [146.1]}, {"atom": "Si88", "bonds_angstrom": {"H290": 1.601, "Si91": 2.319, "Si75": 2.335, "Si80": 2.344}, "bond_angles_degrees": [96.4, 103.2, 105.5, 111.8, 118.6, 119.9]}, {"atom": "Si96", "bonds_angstrom": {"O99": 1.593, "O107": 1.608, "H290": 1.629, "Si87": 2.41}, "bond_angles_degrees": [95.4, 98.9, 105.7, 106.0, 108.9, 136.7]}, {"atom": "O107", "bonds_angstrom": {"Si96": 1.608, "Si175": 1.658}, "bond_angles_degrees": [152.4]}], "end": [{"atom": "H290", "bonds_angstrom": {"O107": 0.995}}, {"atom": "Si88", "bonds_angstrom": {"Si91": 2.33, "Si96": 2.346, "Si75": 2.356, "Si80": 2.367}, "bond_angles_degrees": [100.9, 101.6, 109.9, 111.8, 114.3, 116.5]}, {"atom": "Si96", "bonds_angstrom": {"O99": 1.616, "O107": 1.876, "Si88": 2.346, "Si87": 2.399}, "bond_angles_degrees": [99.0, 106.3, 108.2, 111.0, 111.1, 120.6]}, {"atom": "O107", "bonds_angstrom": {"H290": 0.995, "Si175": 1.781, "Si96": 1.876}, "bond_angles_degrees": [103.7, 107.7, 141.0]}]}, "near_atoms_in_HSE06_angstrom": {"start": {"H290": [-0.44, 0.36, -1.04], "O107": [-0.9, 0.81, 1.34], "Si96": [-1.7, 0.69, -0.06], "Si88": [0.21, -0.69, -2.06], "Si175": [0.05, 0.19, 2.54], "H102": [1.96, -1.49, 0.42], "Si91": [1.26, -2.21, -0.65], "O129": [0.29, -1.38, 2.27], "O99": [-2.59, -0.63, -0.03], "O205": [1.47, 0.94, 2.49], "O97": [0.11, -3.25, -0.07], "O100": [1.46, 2.9, 0.82], "Si75": [1.48, 0.85, -3.25], "Si275": [2.44, 2.05, 1.82], "Si87": [-2.79, 2.2, -1.59], "Si80": [-1.43, -1.92, -3.2], "O242": [-0.72, 0.43, 3.96], "O103": [3.64, 1.32, 0.97], "Si89": [1.73, 3.73, -0.57], "Si95": [-3.87, -1.6, -0.42], "Si81": [2.73, -3.33, -2.03], "Si72": [-0.01, 2.19, -4.49], "Si79": [-4.05, 0.82, -3.1], "Si67": [2.81, -0.54, -4.57], "Si70": [-0.02, -3.27, -4.55], "Si93": [-4.67, 3.08, -0.47]}, "top, those over 0.1 Å from the start": {"H290": [0.0, 0.0, 0.0], "O107": [-0.59, 0.58, 1.03], "Si96": [-1.63, 0.56, -0.36], "Si88": [0.05, -0.52, -1.81], "Si175": [0.15, 0.11, 2.5], "O129": [0.37, -1.46, 2.3], "O99": [-2.72, -0.54, 0.05], "O205": [1.56, 0.89, 2.49], "Si75": [1.41, 0.87, -3.15], "O242": [-0.7, 0.43, 3.85]}, "end, those over 0.1 Å from the start": {"H290": [-0.06, 1.73, 1.0], "O107": [-0.62, 0.93, 1.16], "Si96": [-1.48, 0.5, -0.45], "Si88": [0.06, -0.57, -1.85], "Si175": [0.16, 0.15, 2.56], "O99": [-2.57, -0.55, 0.12], "O205": [1.57, 0.91, 2.53], "O100": [1.41, 2.79, 0.81], "Si75": [1.42, 0.83, -3.17]}}, "run_times": ["r²SCAN relaxation in our DFT code (289 atoms): 156 s on 16 vCPUs (AMD EPYC).", "r²SCAN single point with a search for lower states in our DFT code, 4 runs (289 to 290 atoms): 184 to 585 s each on 32 vCPUs (AMD EPYC, Intel Xeon).", "sketches of the reaction's routes from a model of springs: 6 s on 2 vCPUs (AMD EPYC).", "searches for saddles and their ends with a learned potential, and not DFT (290 atoms): 35 s on one shared H100.", "r²SCAN single point in our DFT code, 2 runs (290 atoms): 172 s each on 16 vCPUs (AMD EPYC, Intel Xeon 6975P-C).", "r²SCAN relaxation of a reaction's end in our DFT code, 4 runs (290 atoms): 135 to 361 s each on 16 vCPUs (AMD EPYC, Intel Xeon).", "r²SCAN elastic band in our DFT code (290 atoms): 1,392 s on 32 vCPUs (AMD EPYC 9755).", "HSE06 relaxation in our DFT code (289 atoms): 481 s on 32 vCPUs (AMD EPYC).", "HSE06 single point with a search for lower states in our DFT code, 4 runs (289 to 290 atoms): 74 to 82 s each on one H100.", "HSE06 relaxation of a reaction's end in our DFT code (290 atoms): 25 s on one H100.", "HSE06 relaxation of a reaction's end in our DFT code (290 atoms): 378 s on 32 vCPUs (AMD EPYC).", "HSE06 elastic band in our DFT code (290 atoms): 214 s on one H100.", "HISS single point with a search for lower states in our DFT code, 3 runs (290 atoms): 95 to 99 s each on one H100.", "HISS single point with a search for lower states in our DFT code (289 atoms): 100 s on one H200.", "r²SCAN displacements of hydrogen in our DFT code, 3 runs (290 atoms): 350 to 1,058 s each on 16 vCPUs (AMD EPYC, Intel Xeon)."]}